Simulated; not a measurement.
{"reaction": "[Au(C₂H₈N₂)(H₂O)₂]³⁺ ⇌ [Au(C₂H₈N₂)(OH)(H₂O)]²⁺ + H⁺", "what": "Loss of a proton from Au(III) with 1 × ethylenediamine, at a net charge of +3", "ligand": {"name": "ethylenediamine", "as_a_neutral_molecule": "C₂H₈N₂", "SMILES_without_its_movable_protons,_and_with_its_donors_numbered": "[NH2:1]CC[NH2:2]"}, "about": "An equilibrium in water at 25 °C and infinite dilution, of the sort that decides what wet etches, cleans and polishes dissolve and keep in solution. A complex here has one central atom, and is given in its lowest form found, with whatever number of bound waters that has. Ions and ligands are crossed to fill series, so many of these species would really precipitate, polymerise or react further, or form too slowly to be seen, and none of that is considered.", "series": ["Loss of a proton from M(III) with 1 × ethylenediamine, at a net charge of +3", "Loss of a proton from Au(III) with 1 × L, at a net charge of +3", "Loss of a proton from Au(III) with n × ethylenediamine, at a net charge of +3", "Loss of a proton from Au(III) with 1 × ethylenediamine, at a net charge of q"], "method": {"solvent": "There are two models of the water, both inside a continuum. The fuller one gives each solute 12 explicit outer waters, beyond any that are bound to its centre. The other has no outer waters. The continuum has no hydrogen bonds, and hydrates small or highly charged ions too weakly, so without outer waters a reaction that neutralises charge is often too favourable by many powers of ten.", "structures": "The learned potential OrbMol-v2, with a cheap continuum and corrections from DFT, searched the number of bound waters, the donors, the protons' places, the shape and the conformation. The lowest forms were then relaxed in B3LYP-D4 by PySCF, in C-PCM water with SMD's radii, with def2-SVP on H to F, def2-TZVP on heavier atoms (less the main groups' f functions), and diffuse functions on N, chalcogens and halogens. They were ranked by their free energy in ωB97M-V, the main method, less 8 kJ/mol for each bound water, which is our estimate of its gain from outer waters. The lowest was given outer waters, as were any close second and any likely form with one or two more bound waters, which may last only among outer ones. The lowest of those was then taken, by that method and the potential's vibrations, or by DFT's own where those were in doubt. It's used in every method. The model with no outer waters uses the form from which that cluster was begun, which needn't be its own lowest. Except under its clusters, a species is described below as it is with no outer waters.", "outer_waters": "The learned potential searched about 250 arrangements of the outer waters on that form, and B3LYP-D4 relaxed the whole of the likeliest cluster in which the solute keeps its protons and ligands. Its vibrations are from one-sided differences of DFT's forces, less the potential's estimate of their anharmonic error. A solute X has the chemical potential of X(H₂O)₁₂, less that of (H₂O)₁₂ at a twelfth of the liquid's concentration. One minimum so stands for the liquid's many arrangements. Bound waters may come off as it relaxes, which leaves more than 12 outer ones, and those further ones are subtracted at water's own chemical potential. The solute's conformation isn't searched again among the waters, so it may keep an inner hydrogen bond that they would really open. A free ligand, or an ion with only water's ligands, usually has the mean of two or three independent searches. Any CCSD(T) value with outer waters is ωB97M-V's, plus what CCSD(T) changes in the reaction without them, in which each proton is for this counted as H₃O⁺ less H₂O. There is none if a species has another form among the waters.", "free_energies": "All methods share the terms for nuclear motion: a rigid rotor with B3LYP-D4's unscaled harmonic vibrations, from differences of its forces, with Grimme's free-rotor entropy for modes under about 100 cm⁻¹. Small imaginary wavenumbers, which waters' nearly free turns often give, count as real. The terms include the spin's multiplicity and the symmetry number, which for a complex and its clusters is that of its donors on the nearest ideal polyhedron, halved if it's chiral and its ligand isn't. A linear complex has the whole molecule's, if that is larger. Other forms, conformers and orbital degeneracy aren't counted. Solutes are at 1 mol/L, and water is the pure liquid.", "energies": "Final energies are single points by PySCF, in the def2-TZVPD basis with density fitting, in SMD's continuum of water at 25 °C, with SMD18's radii for Br and I and at least 2 Å for each metal. Elements past Kr have def2's scalar-relativistic core potentials, and there is no other relativity, no spin–orbit coupling and no counterpoise correction. The second continuum is C-PCM, with 1.2 times the van der Waals radii (1.32 Å for H, and at least 2.4 Å for metals) and no surface tensions. The values in a vacuum are on the same structures. There most ions with two or more negative charges don't bind their last electrons, which only the basis holds in. CCSD(T) is a composite estimate of its basis limit in a vacuum, with ωB97M-V's solvation energy added: Hartree–Fock in quadruple zeta, MP2's correlation extrapolated from triple and quadruple zeta (both by PySCF), and Psi4's DLPNO-CCSD(T) less its local MP2 in triple zeta, with its normal cut-offs, but for a tight one on pairs and looser ones on triples. The bases are jun-cc-pV(n+d)Z for H, B to F and Al to Cl, cc-pwCVnZ for the d block, and aug-cc-pwCVnZ less its highest diffuse shell for the heavier p block, with core potentials from Cu on. The d block's outer cores and the heavier p block's d shells are correlated, and other cores are frozen. On 14 small reactions of ours, the local approximation was 0.014 eV (0.6% of their mean size) from canonical CCSD(T) on average, and at most 0.04 eV (3%), and bound every complex a little too weakly.", "water": "With outer waters, a water molecule's chemical potential is the step from (H₂O)₁₂ to (H₂O)₁₃, by the means of about 16 searches of each. Without them, it's that of one molecule in the continuum, at 55.34 mol/L.", "protons": "With outer waters, the proton's chemical potential is calculated, as the step from (H₂O)₁₂ to H⁺(H₂O)₁₂. Without them it isn't calculated: its hydration free energy is −1112.5 kJ/mol, which Tissandier and colleagues derived from measurements (as given by Kelly, Cramer and Truhlar, J. Phys. Chem. B 111, 408).", "properties": "Charges, spins and Wiberg's bond orders are of ωB97M-V's orbitals in SMD, in intrinsic atomic orbitals that are built on the free atoms' Hartree–Fock orbitals. The frontier levels are that calculation's too, where the lowest empty one is often a diffuse state, and the dipole is about the centre of mass.", "tests": "Of 464 species that were searched again with twice the starts, 13 came out over 14 kJ/mol lower with outer waters, which is 2.5 powers of ten in a constant, and 13 as much higher. The largest fall was 25 kJ/mol. Of 925 searches of outer waters on ions that had several, 1 ended over 25 kJ/mol above their middle one, or the lower of two. Such a stray is left out, but wouldn't be noticed in a complex with a ligand, which nearly always has only one. In 189 reactions with no outer waters, ωB97M-V/def2-QZVPPD was 2.9 kJ/mol from the main method on average (4.2% of their free energies' mean size). In 189 reactions with no outer waters, ωB97M-V by Psi4 was 0.9 kJ/mol from the main method on average (1.3% of their free energies' mean size).", "runs": "The runs below include those on rival forms, whose warnings needn't apply to the forms that are used."}, "results": [{"model": "with 12 outer waters", "equation": "[Au(C₂H₈N₂)(H₂O)₂]³⁺ ⇌ [Au(C₂H₈N₂)(OH)(H₂O)]²⁺ + H⁺", "known_error": "Against 183 pKa values of complexes and oxoacids that were measured, or follow from measured constants, ωB97M-V's values with 12 outer waters were 1.6 powers of ten off on average (26% of their mean size), with a mean error of −0.3. The other methods' average misses were: PBE0-D3(BJ) 2.2, r²SCAN-D4 2.6, CCSD(T) 2.1 (on 81). Between like-charged cases that differ only in the ion or the ligand, the 1548 changes were off by 55% of their measured mean size, and 90% of the 1221 of a power of ten or more had the right sign. Within one oxidation state, the 563 changes were off by 80% of their measured mean size, and 85% of the 362 of a power of ten or more had the right sign. The check of ωB97M-V, whose marks were 2 powers of ten, 50% and 85%, was missed. For the 15 with this case's charges, the mean error was −0.6, with a standard deviation of 1.4. Too few have this ion or this ligand to give an error for those.", "scatter": "Independent searches of one solute's outer waters scatter by about 6 kJ/mol, which here is a standard deviation of about 1.4 in the value.", "pKa": {"ωB97M-V": -1.2, "PBE0-D3(BJ)": -3.0, "r²SCAN-D4": -2.6, "CCSD(T)": -2.2}, "agreement": "The 4 methods agree in sign, and span 1.8, or 150% of ωB97M-V's value. They share the structures and the model of the water, whose errors aren't in that spread."}, {"model": "with no outer waters", "equation": "[Au(C₂H₈N₂)(H₂O)₂]³⁺ ⇌ [Au(C₂H₈N₂)(OH)(H₂O)]²⁺ + H⁺", "known_error": "Against 184 pKa values of complexes and oxoacids that were measured, or follow from measured constants, ωB97M-V's values with no outer waters were 3.7 powers of ten off on average (61% of their mean size), with a mean error of −1.6. The other methods' average misses were: PBE0-D3(BJ) 3.7, r²SCAN-D4 3.6, LC-ωPBE-D3(BJ) 3.8, CCSD(T) 4.3 (on 98). Between like-charged cases that differ only in the ion or the ligand, the 1583 changes were off by 91% of their measured mean size, and 87% of the 1256 of a power of ten or more had the right sign. Within one oxidation state, the 564 changes were off by 118% of their measured mean size, and 85% of the 363 of a power of ten or more had the right sign. The check of ωB97M-V, whose marks were 2 powers of ten, 50% and 85%, was missed. For the 15 with this case's charges, the mean error was −6.8, with a standard deviation of 3.8. Too few have this ion or this ligand to give an error for those.", "pKa": {"ωB97M-V": -11.2, "PBE0-D3(BJ)": -9.3, "r²SCAN-D4": -10.7, "LC-ωPBE-D3(BJ)": -8.7, "CCSD(T)": -10.6}, "agreement": "The 5 methods agree in sign, and span 2.5, or 22% of ωB97M-V's value. They share the structures and the model of the water, whose errors aren't in that spread.", "in_another_continuum": {"ωB97M-V in C-PCM": -19.1}}], "free_energy's_parts_kJ_per_mol": {"ωB97M-V energy in a vacuum": 90.3, "ωB97M-V SMD solvation": 1011.8, "the protons' cited hydration": -1112.5, "B3LYP-D4 nuclear motion, with spin and symmetry": -53.4, "total with no outer waters": -63.9, "ωB97M-V change to the model with outer waters": 57.3, "total with 12 outer waters": -6.6}, "species": [{"species": "[Au(C₂H₈N₂)(H₂O)₂]³⁺", "spin": "singlet", "spins_tried": ["singlet"], "coordination_number": 4, "shape": "square planar", "opposite_each_other": ["H₂O and amine N of C₂H₈N₂", "H₂O and amine N of C₂H₈N₂"], "bonds_to_the_centre": [{"donor": "amine N of C₂H₈N₂", "B3LYP-D4_lengths_Å": [2.023, 2.024], "ωB97M-V_bond_orders": [0.54, 0.54]}, {"donor": "H₂O", "B3LYP-D4_lengths_Å": [2.06, 2.061], "ωB97M-V_bond_orders": [0.3, 0.3]}], "ωB97M-V_charges_e": {"Au": 1.45, "C₂H₈N₂": 1.02, "H₂O, on average": 0.26}, "most_positive_proton": {"on": "O", "ωB97M-V_charge_e": 0.472, "B3LYP-D4_bond_length_Å": 0.979}, "ωB97M-V_levels_eV": {"highest filled": -12.817, "lowest empty": -2.295}, "ωB97M-V_dipole_D": 1.33, "ωB97M-V_SMD_solvation_energy_kJ_per_mol": -1953.5, "CCSD_T1_diagnostic": 0.0133, "B3LYP-D4_zero_point_energy_kJ_per_mol": 444.9, "symmetry_number": 2, "searched": {"relaxations by the learned potential": 176, "constitutions ranked by DFT": 6, "forms that DFT began to relax": 9}, "B3LYP-D4_harmonic_wavenumbers_cm⁻¹": "60 100 149 167 174 185 210 298 329 467 480 494 585 592 696 719 775 823 884 889 891 896 983 1040 1055 1128 1187 1226 1268 1308 1323 1376 1431 1446 1453 1552 1554 1579 1597 3099 3100 3165 3176 3401 3405 3471 3473 3643 3648 3712 3714", "B3LYP-D4_atoms_Å": "Au 0.000 0.000 0.000; N 1.324 1.484 -0.369; C 1.574 1.586 -1.845; C 0.242 1.391 -2.530; N -0.342 0.118 -1.991; H 0.900 2.347 0.006; H 2.192 1.312 0.159; H 2.287 0.795 -2.113; H 2.015 2.569 -2.058; H -0.460 2.201 -2.291; H 0.340 1.296 -3.620; H -1.354 0.047 -2.174; H 0.106 -0.712 -2.409; O 0.472 -0.005 2.006; O -1.401 -1.493 0.228; H -0.992 -2.352 0.461; H -0.258 0.343 2.558; H -2.037 -1.285 0.944; H 0.665 -0.906 2.338", "its_clusters_with_outer_waters": [{"hydrogen_bonds_given_to_the_outer_waters": 8, "hydrogen_bonds_taken_from_them": 0, "ωB97M-V_charge_on_them_e": 0.7, "B3LYP-D4_bonds_to_the_centre_Å": {"amine N of C₂H₈N₂": [2.022, 2.024], "H₂O": [2.035, 2.041]}, "ωB97M-V_chemical_potential_less_that_with_no_outer_waters_kJ_per_mol": -90.8}], "the_first_cluster's_B3LYP-D4_atoms_Å": "Au 0.000 0.000 0.000; N 0.694 1.702 -0.843; C 0.995 1.461 -2.285; C -0.078 0.547 -2.836; N -0.199 -0.622 -1.916; H -0.090 2.364 -0.709; H 1.544 2.042 -0.327; H 1.985 0.989 -2.340; H 1.027 2.426 -2.811; H -1.054 1.051 -2.859; H 0.164 0.187 -3.846; H -1.119 -1.113 -2.046; H 0.578 -1.294 -2.029; O 0.407 0.708 1.864; O -0.871 -1.709 0.696; H -0.189 -2.366 1.059; H -0.438 1.024 2.342; H -1.583 -1.472 1.374; H 0.922 -0.002 2.381; O -2.809 -1.543 -2.204; H -3.169 -0.920 -1.526; H -2.995 -2.429 -1.859; O 1.940 -1.110 2.823; H 1.659 -1.997 2.507; H 2.236 -1.200 3.763; O 3.508 -0.440 0.653; H 3.054 -0.677 1.499; H 4.436 -0.688 0.782; O -2.822 -0.790 2.122; H -2.546 0.064 2.541; H -3.357 -1.272 2.771; O -3.572 0.316 -0.323; H -3.448 -0.118 0.553; H -4.515 0.538 -0.366; O -1.900 3.352 4.835; H -1.098 3.331 5.382; H -2.625 3.183 5.457; O -2.012 2.589 0.144; H -2.494 3.398 -0.088; H -2.604 1.847 -0.126; O 1.097 -3.255 1.309; H 1.562 -3.089 0.447; H 0.989 -4.214 1.398; O 3.124 2.271 0.381; H 3.339 1.317 0.530; H 3.060 2.657 1.268; O -1.812 1.633 2.730; H -1.852 2.254 3.500; H -1.980 2.156 1.908; O 2.768 -1.351 5.406; H 3.728 -1.246 5.510; H 2.385 -0.692 6.006; O 2.177 -2.260 -0.982; H 2.730 -1.595 -0.506; H 2.796 -2.765 -1.530"}, {"species": "[Au(C₂H₈N₂)(OH)(H₂O)]²⁺", "spin": "singlet", "spins_tried": ["singlet"], "coordination_number": 4, "shape": "square planar", "opposite_each_other": ["H₂O and amine N of C₂H₈N₂", "OH and amine N of C₂H₈N₂"], "bonds_to_the_centre": [{"donor": "amine N of C₂H₈N₂", "B3LYP-D4_lengths_Å": [2.023, 2.073], "ωB97M-V_bond_orders": [0.52, 0.4]}, {"donor": "OH", "B3LYP-D4_lengths_Å": [1.974], "ωB97M-V_bond_orders": [0.5]}, {"donor": "H₂O", "B3LYP-D4_lengths_Å": [2.067], "ωB97M-V_bond_orders": [0.29]}], "ωB97M-V_charges_e": {"Au": 1.43, "C₂H₈N₂": 0.84, "H₂O": 0.24, "OH": -0.51}, "most_positive_proton": {"on": "O", "ωB97M-V_charge_e": 0.466, "B3LYP-D4_bond_length_Å": 0.977}, "ωB97M-V_levels_eV": {"highest filled": -11.152, "lowest empty": -1.373}, "ωB97M-V_dipole_D": 9.19, "ωB97M-V_SMD_solvation_energy_kJ_per_mol": -941.7, "CCSD_T1_diagnostic": 0.0148, "B3LYP-D4_zero_point_energy_kJ_per_mol": 410.9, "symmetry_number": 1, "searched": {"relaxations by the learned potential": 176, "constitutions ranked by DFT": 7, "forms that DFT began to relax": 9}, "B3LYP-D4_harmonic_wavenumbers_cm⁻¹": "97 104 149 153 184 210 228 296 323 455 476 560 581 590 671 744 798 857 888 896 990 1022 1042 1062 1118 1160 1206 1268 1315 1317 1376 1427 1450 1458 1552 1560 1593 3096 3097 3160 3170 3422 3435 3487 3503 3660 3731 3756", "B3LYP-D4_atoms_Å": "Au 0.000 0.000 0.000; N 0.628 1.349 1.371; C -0.507 1.722 2.276; C -1.749 1.854 1.423; N -1.884 0.593 0.631; H 0.967 2.165 0.842; H 1.428 0.975 1.898; H -0.254 2.660 2.789; H -0.613 0.917 3.016; H -1.652 2.684 0.710; H -2.648 2.004 2.035; H -2.272 -0.165 1.209; H -2.522 0.717 -0.165; O -0.686 -1.306 -1.448; O 1.813 -0.489 -0.607; H 2.366 -0.664 0.174; H -1.399 -1.901 -1.144; H 0.047 -1.881 -1.749", "its_clusters_with_outer_waters": [{"hydrogen_bonds_given_to_the_outer_waters": 7, "hydrogen_bonds_taken_from_them": 2, "ωB97M-V_charge_on_them_e": 0.4, "B3LYP-D4_bonds_to_the_centre_Å": {"amine N of C₂H₈N₂": [2.028, 2.056], "OH": [1.998], "H₂O": [2.047]}, "ωB97M-V_chemical_potential_less_that_with_no_outer_waters_kJ_per_mol": -40.6}], "the_first_cluster's_B3LYP-D4_atoms_Å": "Au 0.000 0.000 0.000; N 0.487 1.647 1.078; C -0.751 2.362 1.502; C -1.722 2.325 0.343; N -1.843 0.907 -0.096; H 1.090 2.247 0.472; H 1.061 1.369 1.903; H -0.489 3.389 1.791; H -1.162 1.837 2.376; H -1.340 2.911 -0.505; H -2.712 2.708 0.625; H -2.483 0.366 0.520; H -2.238 0.841 -1.056; O -0.555 -1.690 -1.013; O 1.808 -0.842 0.131; H 2.484 -0.159 0.374; H -1.572 -1.796 -1.124; H -0.153 -1.719 -1.943; O 2.180 0.759 3.201; H 2.047 -0.221 3.188; H 2.153 1.030 4.131; O 2.929 -1.607 -2.210; H 3.510 -0.877 -2.476; H 2.533 -1.322 -1.343; O -0.757 0.515 -4.303; H -0.217 -0.259 -4.014; H -0.198 1.290 -4.137; O -3.736 -0.844 1.164; H -4.649 -0.486 1.290; H -3.542 -1.367 1.956; O 3.750 0.996 0.865; H 3.406 1.800 0.416; H 3.403 1.054 1.779; O 2.420 3.125 -0.377; H 2.601 4.041 -0.050; H 2.418 3.180 -1.345; O -6.262 0.174 1.453; H -6.274 1.145 1.450; H -6.838 -0.078 0.713; O 1.856 -1.907 2.656; H 0.987 -2.277 2.872; H 1.797 -1.649 1.701; O -2.946 0.479 -2.705; H -3.654 1.010 -3.099; H -2.180 0.523 -3.335; O 0.552 -1.723 -3.374; H 1.508 -1.698 -3.082; H 0.436 -2.543 -3.878; O -3.098 -1.900 -1.314; H -3.437 -1.614 -0.433; H -3.223 -1.115 -1.896; O 2.935 5.630 0.598; H 3.577 5.597 1.326; H 2.149 6.045 0.988"}], "run_times": ["a search by a learned potential (OrbMol-v2, with a cheap continuum), with single points and forces by B3LYP-D4 in C-PCM water in PySCF, 2 runs (21 to 22 atoms): 288 to 350 s each on 8 vCPUs (AMD EPYC).", "relaxation of the likeliest forms by B3LYP-D4 in C-PCM water, in PySCF, 2 runs (21 to 22 atoms): 552 to 739 s each on 8 vCPUs (AMD EPYC).", "a search by a learned potential (OrbMol-v2, with a cheap continuum), with single points by B3LYP-D4 in C-PCM water in PySCF (3 atoms): 18 s on 8 vCPUs (AMD EPYC).", "relaxation of the likeliest forms by B3LYP-D4 in C-PCM water, in PySCF (3 atoms): 17 s on 4 vCPUs (AMD EPYC).", "vibrations by B3LYP-D4 in C-PCM water, in PySCF (3 atoms): 5 s on 4 vCPUs (AMD EPYC).", "def2-TZVPD single points in PySCF, in four functionals in SMD water, and in ωB97M-V also in C-PCM and a vacuum, 9 runs (3 to 22 atoms): 11 to 621 s each on 4 vCPUs (AMD EPYC, Intel Xeon).", "vibrations by B3LYP-D4 in C-PCM water, in PySCF, 2 runs (18 to 19 atoms): 226 to 290 s each on 16 vCPUs (Intel Xeon).", "a search of outer waters by a learned potential (OrbMol-v2, with a cheap continuum), 2 runs (54 to 55 atoms): 945 to 993 s each on 32 vCPUs (AMD EPYC, Intel Xeon).", "relaxation with outer waters by B3LYP-D4 in C-PCM water, in PySCF, 2 runs (54 to 55 atoms): 755 to 805 s each on 16 vCPUs (AMD EPYC, Intel Xeon).", "vibrations with outer waters by B3LYP-D4 in C-PCM water, in PySCF, 4 runs (54 to 55 atoms): 1,712 to 2,852 s each on 32 vCPUs (AMD EPYC, Intel Xeon).", "def2-TZVPD single points in PySCF, in three functionals in SMD water, 2 runs (54 to 55 atoms): 2,073 to 2,179 s each on 16 vCPUs (Intel Xeon)."]}